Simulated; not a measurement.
{"formula": "AsI3", "space_group": "R-3", "property": "formation and cohesive energy", "units": {"formation energy": "eV per atom", "cohesive energy": "eV per atom"}, "notes": ["The measured volume is a single paper's, mostly at room temperature, and other papers' can differ from it by 1 or 2%.", "These energies are for 0 K, without zero-point motion, and without spin–orbit coupling unless their method names it.", "The starting structure is a measured one from the Crystallography Open Database, with 8 atoms in the primitive cell.", "A method without structure_from relaxed the crystal itself. Its time sums all of its runs on this crystal, with any search of magnetic orders. A method with structure_from starts from that ground state, whose runs its time leaves out, and so does one with relaxed_again_from, which then relaxes the crystal by its own method. Runs on elements and free atoms, which many crystals share, are mostly left out too. Machines differ, so like runs' times can differ severalfold. K-points are counted before symmetry."], "caution": "Some of these results are doubtful; see the notes after them.", "calculated": {"learned potentials": [{"method": "MACE-MPA-0 (a learned potential that was trained on PBE), at its own relaxed structure and not DFT's", "program": "UPET 0.3.1; MACE 0.3.16; ASE 3.30", "values": {"formation energy": -0.196}, "vCPU_hours": 0.65, "longest_run": "The learned potentials MACE-MPA-0, PET-MAD, PET-OMat and PET-OMATPES, relaxation in each (24 atoms): 3.3 min on 4 vCPUs (AMD EPYC)", "time_is_shared_with": ["PET-MAD"]}, {"method": "PET-MAD (a learned potential that was trained on r²SCAN), at its own relaxed structure and not DFT's", "program": "UPET 0.3.1; MACE 0.3.16; ASE 3.30", "values": {"formation energy": -0.212}, "vCPU_hours": 0.65, "longest_run": "The learned potentials MACE-MPA-0, PET-MAD, PET-OMat and PET-OMATPES, relaxation in each (24 atoms): 3.3 min on 4 vCPUs (AMD EPYC)", "time_is_shared_with": ["MACE-MPA-0"]}], "the local density approximation": [{"method": "LDA", "program": "our DFT code", "notes": ["Its PAW files were made for PBE, and in tests two programs' LDA formation energies typically differed by 0.01 eV per atom, and by 0.02 in oxides."], "caution": "Some of these results are doubtful; see the notes after them.", "values": {"formation energy": -0.189}, "volume_above_measured_percent": -15.1, "vCPU_hours": 0.14, "longest_run": "Our DFT code, LDA relaxation (8 atoms, 50 k-points, 12 steps): 37 s on 4 vCPUs (AMD EPYC)"}], "GGAs": [{"method": "AM05", "program": "VASP 6.6.1", "caution": "Some of these results are doubtful; see the notes after them.", "values": {"formation energy": -0.194}, "volume_above_measured_percent": 64.1}, {"method": "BLYP", "program": "our DFT code", "caution": "Some of these results are doubtful; see the notes after them.", "values": {"formation energy": -0.22}, "volume_above_measured_percent": 372.0, "vCPU_hours": 0.52, "longest_run": "Our DFT code, BLYP relaxation, unconverged (8 atoms, 32 k-points, 30 steps): 2.4 min on 4 vCPUs (AMD EPYC)"}, {"method": "PBE", "program": "VASP 6.6.1", "caution": "Some of these results are doubtful; see the notes after them.", "values": {"formation energy": -0.199}, "volume_above_measured_percent": 9.8}, {"method": "PBE", "program": "our DFT code", "caution": "Some of these results are doubtful; see the notes after them.", "values": {"formation energy": -0.201}, "volume_above_measured_percent": 8.6, "vCPU_hours": 0.051, "longest_run": "Our DFT code, PBE relaxation (8 atoms, 32 k-points, 12 steps): 14 s on 4 vCPUs (AMD EPYC)"}, {"method": "PBEsol", "program": "our DFT code", "caution": "Some of these results are doubtful; see the notes after them.", "values": {"formation energy": -0.198}, "volume_above_measured_percent": -9.2, "vCPU_hours": 0.091, "longest_run": "Our DFT code, PBEsol single point with band energies (8 atoms, 50 k-points, bands at 76 k-points): 9 s on 4 vCPUs (AMD EPYC)"}, {"method": "PBEsol", "program": "VASP 6.6.1", "caution": "Some of these results are doubtful; see the notes after them.", "values": {"formation energy": -0.195}, "volume_above_measured_percent": -9.0}, {"method": "revPBE", "program": "our DFT code", "caution": "Some of these results are doubtful; see the notes after them.", "values": {"formation energy": -0.223}, "volume_above_measured_percent": 136.2, "vCPU_hours": 0.58, "longest_run": "Our DFT code, revPBE relaxation, unconverged (8 atoms, 32 k-points, 30 steps): 2.2 min on 4 vCPUs (AMD EPYC)"}, {"method": "RPBE", "program": "our DFT code", "caution": "Some of these results are doubtful; see the notes after them.", "values": {"formation energy": -0.232}, "volume_above_measured_percent": 96.7, "vCPU_hours": 0.24, "longest_run": "Our DFT code, RPBE relaxation (8 atoms, 32 k-points, 29 steps): 2.5 min on 4 vCPUs (AMD EPYC)"}], "GGAs with dispersion forces": [{"method": "BEEF-vdW", "program": "VASP 6.6.1", "values": {"formation energy": -0.205}, "volume_above_measured_percent": 20.4}, {"method": "optB86b-vdW", "program": "VASP 6.6.1", "caution": "Some of these results are doubtful; see the notes after them.", "values": {"formation energy": -0.188}, "volume_above_measured_percent": -8.5}, {"method": "optB88-vdW", "program": "VASP 6.6.1", "caution": "Some of these results are doubtful; see the notes after them.", "values": {"formation energy": -0.189}, "volume_above_measured_percent": -6.2}, {"method": "PBE+D3", "program": "our DFT code", "caution": "Some of these results are doubtful; see the notes after them.", "values": {"formation energy": -0.185}, "volume_above_measured_percent": -9.9, "vCPU_hours": 0.14, "longest_run": "Our DFT code, PBE+D3 relaxation (8 atoms, 32 k-points, 11 steps): 37 s on 4 vCPUs (AMD EPYC)"}, {"method": "rev-vdW-DF2", "program": "VASP 6.6.1", "caution": "Some of these results are doubtful; see the notes after them.", "values": {"formation energy": -0.188}, "volume_above_measured_percent": -8.1}, {"method": "revPBE+D3", "program": "our DFT code", "caution": "Some of these results are doubtful; see the notes after them.", "values": {"formation energy": -0.171}, "volume_above_measured_percent": -12.4, "vCPU_hours": 0.15, "longest_run": "Our DFT code, revPBE+D3 relaxation (8 atoms, 32 k-points, 12 steps): 34 s on 4 vCPUs (AMD EPYC)"}, {"method": "rVV10", "program": "VASP 6.6.1", "caution": "Some of these results are doubtful; see the notes after them.", "values": {"formation energy": -0.186}, "volume_above_measured_percent": -5.6}, {"method": "vdW-DF-cx", "program": "VASP 6.6.1", "caution": "Some of these results are doubtful; see the notes after them.", "values": {"formation energy": -0.187}, "volume_above_measured_percent": -10.4}, {"method": "vdW-DF2", "program": "VASP 6.6.1", "values": {"formation energy": -0.196}, "volume_above_measured_percent": 11.5}, {"method": "vdW-DF3-opt2", "program": "VASP 6.6.1", "caution": "Some of these results are doubtful; see the notes after them.", "values": {"formation energy": -0.187}, "volume_above_measured_percent": -9.5}, {"method": "BEEF-vdW, with its ensemble's spread", "program": "VASP 6.6.1", "relaxed_again_from": "r²SCAN+rVV10", "uncertainty_of_the_calculation": {"formation energy": 0.04}, "values": {"formation energy": -0.205}}], "meta-GGAs": [{"method": "LAK", "program": "VASP 6.6.1", "values": {"formation energy": -0.184}, "volume_above_measured_percent": 10.4}, {"method": "MS2", "program": "VASP 6.6.1", "values": {"formation energy": -0.165}, "volume_above_measured_percent": 3.6}, {"method": "OFR2", "program": "VASP 6.6.1", "notes": ["In our tests this functional took one or more elements, which it isn't run on, to energies that seem too low by over 0.1 eV per atom. A compound could do the same."], "caution": "Some of these results are doubtful; see the notes after them.", "values": {"formation energy": -0.196}, "volume_above_measured_percent": -8.2}, {"method": "r²SCAN", "program": "our DFT code", "values": {"formation energy": -0.209, "cohesive energy": 1.87}, "volume_above_measured_percent": 6.3, "vCPU_hours": 0.19, "longest_run": "Our DFT code, r²SCAN relaxation (8 atoms, 32 k-points, 8 steps): 39 s on 4 vCPUs (AMD EPYC)"}, {"method": "r²SCAN", "program": "VASP 6.6.1", "values": {"formation energy": -0.212, "cohesive energy": 1.86}, "volume_above_measured_percent": 6.3}, {"method": "r²SCAN", "program": "ABINIT 10.8.3", "values": {"formation energy": -0.21}, "volume_above_measured_percent": 4.8}, {"method": "r²SCAN+D3", "program": "our DFT code", "values": {"formation energy": -0.195}, "volume_above_measured_percent": -3.2, "vCPU_hours": 0.42, "longest_run": "Our DFT code, r²SCAN+D3 relaxation (8 atoms, 5×5×5 k-mesh, 5 steps): 69 s on 16 vCPUs (AMD EPYC)"}, {"method": "r²SCAN+D4", "program": "our DFT code", "values": {"formation energy": -0.199}, "volume_above_measured_percent": -1.3, "vCPU_hours": 0.2, "longest_run": "Our DFT code, r²SCAN+D4 relaxation (8 atoms, 32 k-points, 9 steps): 34 s on 4 vCPUs (AMD EPYC)"}, {"method": "r²SCAN+rVV10", "program": "our DFT code", "values": {"formation energy": -0.198, "cohesive energy": 2.05}, "volume_above_measured_percent": -6.1, "vCPU_hours": 0.57, "longest_run": "Our DFT code, r²SCAN+rVV10 relaxation (8 atoms, 32 k-points, 13 steps): 3.4 min on 4 vCPUs (AMD EPYC)"}, {"method": "r²SCAN-L", "program": "VASP 6.6.1", "notes": ["In our tests this functional took one or more elements, which it isn't run on, to energies that seem too low by over 0.1 eV per atom. A compound could do the same."], "values": {"formation energy": -0.207}, "volume_above_measured_percent": 4.5}, {"method": "SCAN", "program": "VASP 6.6.1", "caution": "Some of these results are doubtful; see the notes after them.", "values": {"formation energy": -0.199}, "volume_above_measured_percent": -3.6}, {"method": "r²SCAN+rVV10, corrected for spin–orbit coupling", "program": "our DFT code", "structure_from": "r²SCAN+rVV10", "spin_orbit_shift_from": {"formation energy": "r²SCAN+rVV10+SOC in our DFT code", "cohesive energy": "r²SCAN+rVV10+SOC in our DFT code"}, "values": {"formation energy": -0.191}, "vCPU_hours": 0.82, "longest_run": "Our DFT code, r²SCAN+rVV10+SOC single point with band energies (8 atoms, 25 k-points, with a search for the band edges over many further k-points): 2.7 min on 16 vCPUs (AMD EPYC)"}, {"method": "r²SCAN, corrected for spin–orbit coupling", "program": "our DFT code", "structure_from": "r²SCAN", "spin_orbit_shift_from": {"formation energy": "r²SCAN+SOC in our DFT code", "cohesive energy": "r²SCAN+SOC in our DFT code"}, "values": {"formation energy": -0.203}, "vCPU_hours": 1.4, "longest_run": "Our DFT code, r²SCAN+SOC single point with band energies (8 atoms, 25 k-points, with a search for the band edges over many further k-points): 4.6 min on 16 vCPUs (AMD EPYC)"}], "hybrid functionals": [{"method": "B3LYP", "program": "our DFT code", "caution": "Some of these results are doubtful; see the notes after them.", "values": {"formation energy": -0.229}, "volume_above_measured_percent": 107.2, "vCPU_hours": 11, "longest_run": "Our DFT code, B3LYP relaxation (8 atoms, 16 k-points, 27 steps): 24 min on 16 vCPUs (Intel Xeon)"}, {"method": "HSE06", "program": "our DFT code", "values": {"formation energy": -0.214}, "volume_above_measured_percent": 18.4, "vCPU_hours": 2.3, "longest_run": "Our DFT code, HSE06 relaxation (8 atoms, 16 k-points, 9 steps): 2.7 min on 16 vCPUs (AMD EPYC)"}, {"method": "HSE06", "program": "VASP 6.6.1", "values": {"formation energy": -0.217}, "volume_above_measured_percent": 21.6}, {"method": "HSE06+D3", "program": "our DFT code", "values": {"formation energy": -0.176}, "volume_above_measured_percent": -11.3, "vCPU_hours": 1.5, "longest_run": "Our DFT code, r²SCAN+rVV10 relaxation (8 atoms, 32 k-points, 13 steps): 3.4 min on 4 vCPUs (AMD EPYC)"}, {"method": "HSEsol", "program": "our DFT code", "values": {"formation energy": -0.204}, "volume_above_measured_percent": -4.2, "vCPU_hours": 3.4, "longest_run": "Our DFT code, HSEsol relaxation (8 atoms, 16 k-points, 9 steps): 9.8 min on 16 vCPUs (AMD EPYC)"}, {"method": "PBE0", "program": "our DFT code", "caution": "Some of these results are doubtful; see the notes after them.", "values": {"formation energy": -0.217}, "volume_above_measured_percent": 20.4, "vCPU_hours": 0.45, "longest_run": "Our DFT code, PBE0 relaxation (8 atoms, 16 k-points, 8 steps): 46 s on 16 vCPUs (Intel Xeon)"}, {"method": "r²SCAN0", "program": "our DFT code", "values": {"formation energy": -0.219}, "volume_above_measured_percent": 9.8, "vCPU_hours": 1.3, "longest_run": "Our DFT code, r²SCAN0 relaxation (8 atoms, 16 k-points, 9 steps): 3.1 min on 16 vCPUs (AMD EPYC)"}, {"method": "r²SCANh", "program": "our DFT code", "values": {"formation energy": -0.215}, "volume_above_measured_percent": 8.3, "vCPU_hours": 0.97, "longest_run": "Our DFT code, r²SCANh relaxation (8 atoms, 16 k-points, 7 steps): 2.0 min on 16 vCPUs (AMD EPYC)"}, {"method": "HSE06, corrected for spin–orbit coupling", "program": "our DFT code", "structure_from": "HSE06", "spin_orbit_shift_from": {"formation energy": "r²SCAN+SOC in our DFT code"}, "values": {"formation energy": -0.208}, "vCPU_hours": 2.5, "longest_run": "Our DFT code, HSE06+SOC single point with band energies (8 atoms, 16 k-points, bands at 3 k-points): 3.4 min on 32 vCPUs (AMD EPYC)"}], "the RPA": [{"method": "RPA", "program": "VASP 6.6.1", "structure_from": "r²SCAN+rVV10", "uncertainty_of_the_calculation": {"formation energy": 0.03, "cohesive energy": 0.05}, "notes": ["The RPA's orbitals, r²SCAN's and not PBEsol's, were chosen here partly because they matched measured energies and volumes slightly better, in tests that may have included this crystal."], "values": {"formation energy": -0.19, "cohesive energy": 1.78}}], "quantum Monte Carlo and coupled clusters": [{"method": "AFQMC", "program": "Our DFT code; VASP 6.6.1", "structure_from": "r²SCAN+rVV10", "uncertainty_of_the_calculation": {"cohesive energy": 0.09}, "notes": ["Our DFT code calculated the energy by auxiliary-field quantum Monte Carlo (AFQMC) for the structure that r²SCAN+rVV10 relaxed, in a supercell of 8 atoms at one k-point, with a basis made from PBEsol's orbitals. VASP carried it to the infinite crystal by the random-phase approximation (RPA) on Hartree–Fock orbitals."], "values": {"cohesive energy": 2.01}}, {"method": "diffusion Monte Carlo", "program": "QMCPACK 4.4.0; Quantum ESPRESSO 7.5", "structure_from": "r²SCAN+rVV10", "uncertainty_of_the_calculation": {"cohesive energy": 0.07}, "values": {"cohesive energy": 1.84}, "notes_on_the_results": {"notes": ["Spin–orbit coupling, which is left out, lowers the free atoms by about 0.24 eV per atom, by measured or calculated levels, so the cohesive energy of AsI₃ is too high by up to about that much, here and in a functional alike. In our tests this set-up bound solid S, Se, Br and I too weakly, once spin–orbit coupling was allowed for."]}}]}, "without_a_value": [{"methods": ["revTPSS in VASP"], "why": "It gave no result. The structure did not settle into a minimum."}], "notes_on_the_results": {"notes_on_several_methods": [{"methods": ["LDA", "AM05", "BLYP", "PBE", "PBEsol", "revPBE", "RPBE", "optB86b-vdW", "optB88-vdW", "PBE+D3", "rev-vdW-DF2", "revPBE+D3", "rVV10", "vdW-DF-cx", "vdW-DF3-opt2", "OFR2", "SCAN", "B3LYP"], "note": "Its relaxation moved far from the starting structure, so its bonding may differ from the real crystal's."}, {"methods": ["AM05", "BLYP", "revPBE", "RPBE", "B3LYP", "HSE06 in VASP 6.6.1", "PBE0"], "note": "Its layers, chains or molecules are all but unbound in this functional, so its volume probably depends on where the relaxation stopped."}, {"methods": ["r²SCAN", "r²SCAN, corrected for spin–orbit coupling"], "note": "Its formation energy is from black As (space group Cmce, not its usual form) and solid I₂ (space group Cmce)."}]}}